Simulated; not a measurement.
{"subject": "A step of wet etching: the Si–Ge bond of Si(GeH₃)₃–GeH₃, attacked in water by HF with H₃O⁺, with 3 further water molecules", "context": "The cluster is a free molecule that stands for one site of SiGe, with no lattice to hold it. The etchant is met in acidified HF. Clusters and etchants are crossed systematically, so this needn't be a workable etch, and one step's rate isn't a film's etch rate.", "cluster_smiles": "[GeH3][Si:1]([GeH3])([GeH3])[GeH3:2]", "etchant_smiles": "[FH:3].[OH3+]", "numbered_atoms": "1 is the centre, 2 leaves it, and 3 or an atom like it attacks. Protons on N, O, S and halogens are free to move, so the names are of the starting forms.", "total_charge": 1, "method": {"search": "A learned potential (OrbMol-v2), with a correction for the solvent that we fitted to DFT, searched at random for the complexes, intermediates and saddles, with protons passing directly or by way of the other molecules. It kept only paths on which the named etchant breaks the named bond, though a water may bind the centre too, and which leave the cluster's other bonds whole. So an attack by another of the molecules, on another bond or on a capping group may be faster. Most of that search ran on a quicker network that we taught to copy the potential, which then refined the lowest. All structures are closed shells, so no path by way of radicals, or of the solid's own electrons and holes, was searched.", "structures_and_vibrations": "B3LYP-D4 in PySCF, in a C-PCM continuum of water with SMD's radii (but at least 2 Å for metals), then converged the lowest candidates, followed each saddle downhill to both its ends by relaxations in short steps, and gave the vibrations, by differences of its forces. Its basis is def2-SVP on H to F, and def2-TZVP on heavier atoms without the main groups' f functions, with diffuse functions on N, chalcogens and halogens. Every structure, vibration and energy here is from DFT or beyond. ", "energies": "Final energies are single points by PySCF, in the def2-TZVPD basis with density fitting, in SMD's continuum of water at 25 °C, with SMD18's radii for Br and I and at least 2 Å for each metal. Elements past Kr have def2's scalar-relativistic core potentials, and there is no other relativity, no spin–orbit coupling and no counterpoise correction. The second continuum is C-PCM, with 1.2 times the van der Waals radii (1.32 Å for H, and at least 2.4 Å for metals) and no surface tensions. The values in a vacuum are on the same structures. There most ions with two or more negative charges don't bind their last electrons, which only the basis holds in. CCSD(T) is a composite estimate of its basis limit in a vacuum, with ωB97M-V's solvation energy added: Hartree–Fock in quadruple zeta, MP2's correlation extrapolated from triple and quadruple zeta (both by PySCF), and Psi4's DLPNO-CCSD(T) less its local MP2 in triple zeta, with its normal cut-offs, but for a tight one on pairs and looser ones on triples. The bases are jun-cc-pV(n+d)Z for H, B to F and Al to Cl, cc-pwCVnZ for the d block, and aug-cc-pwCVnZ less its highest diffuse shell for the heavier p block, with core potentials from Cu on. The d block's outer cores and the heavier p block's d shells are correlated, and other cores are frozen. On 14 small reactions of ours, the local approximation was 0.014 eV (0.6% of their mean size) from canonical CCSD(T) on average, and at most 0.04 eV (3%), and bound every complex a little too weakly.", "charges_and_bond_orders": "Charges, Wiberg's bond orders (both in intrinsic atomic orbitals) and frontier levels are ωB97M-V's in SMD. Atoms are numbered by their lines in that point's own structure, and angles are in degrees.", "free_energies": "A free energy adds to each method's energy the zero-point and thermal terms of a rigid rotor and harmonic oscillator, with Grimme's free-rotor entropy for soft modes, at 1 mol/L. Each state is the lowest arrangement that was found for it, with no symmetry number or entropy of conformers, so values are for one bond. Changes of conformer and of hydrogen bonds, the moves of protons away from an intermediate's centre or within the reactants' and products' complexes, and a metal's uptake of water are all taken to be fast.", "barriers_and_rates": "The barrier is the largest rise in free energy along the path, from the separate reactants, their complex, or any intermediate that is reached before that rise's top. B3LYP-D4, with estimated thermal terms, judges which minima off the path are so reached. But where such a minimum seemed deep enough to raise the barrier, and its way in lay within about 30 kJ/mol of that top, ωB97M-V at 25 °C settles it for all methods. Every method's barrier is along the path that is lowest by ωB97M-V, which needn't be its own lowest. Rates are Eyring's, with no tunnelling or recrossing. The continuum is that of pure water at 25 °C at every temperature, which is a rough stand-in for a hot or concentrated bath, and its own entropy is counted in the energy. Bringing molecules together costs a gas's entropy here, so a barrier from the separate reactants probably grows too fast with temperature, by roughly 15 kJ/mol in 100 K, and these rates give no reliable activation energy."}, "known_errors": "These calculations missed their check against measurements, in every method. On 31 measured rates of molecules in water, ωB97M-V's barriers are 13 kJ/mol (17%) off on average, which is over a hundredfold in rate. It orders 49 of 53 clearly different pairs of molecules' rates rightly, but its differences are about as far off as the measured ones are large. Against 19 etch rates of Si, Ge and their compounds, each taken as one site's barrier, it's 27 kJ/mol (30%) off, and orders only 16 of 21 clear pairs rightly, so it doesn't predict selectivities. Its 22 activation energies are 30 kJ/mol (51%) too low on average. No molecule tested an oxidation, fluoride's attack on Si, or any bond of Si or Ge but Si–O, and nothing tested HfO₂, ZrO₂, a low-k film or any III–V compound but AlN. For bonds of Ge, ωB97M-V rightly makes SiGe slower than Si in TMAH, but with a barrier 40 kJ/mol (46%) too high. That of Ge in H₂O₂ is 57 (83%) too high, which wrongly makes it slower than Si there, though it really etches far faster. In our own tests, three new searches in place of the one, with an earlier and less thorough way of following them up, moved 102 barriers by 4 kJ/mol (6%) on average, 13 of them by over 10, and by at most 26. Converging and vibrating the structures again in a triple-zeta basis on every atom moved 21 smaller cases' barriers by 1.2 kJ/mol (1.4%) on average, and by at most 4. The forces leave out the grid's response. Adding it, on a finer grid, moved 34 structures' free energies by 0.3 kJ/mol on average (0.4% of a typical barrier), and by at most 3.", "separate_reactants": {"about": "The zero of every level is the cluster alone at 1 mol/L, and the etchant together with its waters at 1 mol/L, each in the continuum. That leaves out the coming together of HF and H₃O⁺ from a dilute bath, whose free energy is +21 kJ/mol by ωB97M-V at 1 mol/L, from three waters round each.", "cluster": {"centre": "Si2", "centre's_charge": -0.01, "centre's_neighbours": [{"atoms": "Si2–Ge5", "group": "GeH₃, which leaves", "length_ang": 2.39, "bond_order": 0.99, "charge": 0.26}, {"atoms": "Si2–Ge1", "group": "GeH₃", "length_ang": 2.391, "bond_order": 0.99, "charge": 0.26, "angle_from_the_leaving_atom": 110}, {"atoms": "Si2–Ge3", "group": "GeH₃", "length_ang": 2.39, "bond_order": 0.99, "charge": 0.26, "angle_from_the_leaving_atom": 110}, {"atoms": "Si2–Ge4", "group": "GeH₃", "length_ang": 2.39, "bond_order": 0.99, "charge": 0.26, "angle_from_the_leaving_atom": 109}], "highest_filled_eV": -9.429, "lowest_empty_eV": 1.187}, "etchant_with_its_waters": {"molecules": "HF + H₃O⁺ + 3 H₂O", "highest_filled_eV": -12.274, "imaginary_modes_counted_as_real_per_cm": ["30i"]}}, "mechanism": "direct: no adduct of the new group was found to lie on the path", "lowest_path_found": [{"point": "the reactants' complex", "molecules": "Ge₄SiH₁₂ + HF + H₃O⁺ + 3 H₂O", "free_energy_at_25_C_kJ_per_mol": {"ωB97M-V": 30.1, "PBE0-D3(BJ)": 27.2, "r²SCAN-D4": 31.4, "LC-ωPBE-D3(BJ)": 27.5, "ωB97M-V in C-PCM": 60.5}, "energy_without_thermal_terms_by_ωB97M-V_kJ_per_mol": -29.2, "centre": "Si2", "centre's_charge": -0.02, "centre's_neighbours": [{"atoms": "Si2–Ge5", "group": "GeH₃, which leaves", "length_ang": 2.395, "bond_order": 0.99, "charge": 0.25}, {"atoms": "Si2–Ge1", "group": "GeH₃", "length_ang": 2.396, "bond_order": 0.99, "charge": 0.26, "angle_from_the_leaving_atom": 111}, {"atoms": "Si2–Ge3", "group": "GeH₃", "length_ang": 2.391, "bond_order": 0.99, "charge": 0.27, "angle_from_the_leaving_atom": 108}, {"atoms": "Si2–Ge4", "group": "GeH₃", "length_ang": 2.397, "bond_order": 0.99, "charge": 0.26, "angle_from_the_leaving_atom": 110}]}, {"point": "saddle 1", "what": "Between the two ends of its descents, Si2–F6 forms, Si2–Ge5 breaks, H28 moves from O8 to Ge5, H31 moves from F6 to O10 and H32 moves from O10 to O9.", "unstable_mode_per_cm": "42i", "that_mode_mostly_changes": ["Si2–Ge5", "Ge5–H28"], "free_energy_at_25_C_kJ_per_mol": {"ωB97M-V": 143.3, "PBE0-D3(BJ)": 155.1, "r²SCAN-D4": 150.8, "LC-ωPBE-D3(BJ)": 163.5, "ωB97M-V in C-PCM": 176.4}, "energy_without_thermal_terms_by_ωB97M-V_kJ_per_mol": 82.6, "centre": "Si2", "centre's_charge": 0.57, "centre's_neighbours": [{"atoms": "Si2–Ge5", "group": "GeH₃, which leaves", "length_ang": 3.434, "bond_order": 0.12, "charge": -0.3}, {"atoms": "Si2–Ge1", "group": "GeH₃", "length_ang": 2.4, "bond_order": 0.97, "charge": 0.23, "angle_from_the_leaving_atom": 80}, {"atoms": "Si2–Ge3", "group": "GeH₃", "length_ang": 2.407, "bond_order": 0.96, "charge": 0.23, "angle_from_the_leaving_atom": 78}, {"atoms": "Si2–Ge4", "group": "GeH₃", "length_ang": 2.398, "bond_order": 0.97, "charge": 0.23, "angle_from_the_leaving_atom": 80}, {"atoms": "Si2–F6", "group": "F", "length_ang": 1.701, "bond_order": 0.52, "charge": -0.59, "hydrogen_bonds_accepted": 1, "angle_from_the_leaving_atom": 178}], "other_changing_bonds": [{"atoms": "Ge5–H28", "length_ang": 2.147, "bond_order": 0.23}, {"atoms": "O8–H28", "length_ang": 1.057, "bond_order": 0.61}, {"atoms": "O9–H32", "length_ang": 1.077, "bond_order": 0.56}, {"atoms": "O10–H32", "length_ang": 1.397, "bond_order": 0.27}]}, {"point": "the products' complex", "molecules": "Ge₃SiH₉F + GeH₄ + H₃O⁺ + 3 H₂O", "free_energy_at_25_C_kJ_per_mol": {"ωB97M-V": -23.8, "PBE0-D3(BJ)": -0.9, "r²SCAN-D4": -8.0, "LC-ωPBE-D3(BJ)": -12.5, "ωB97M-V in C-PCM": -5.2}, "energy_without_thermal_terms_by_ωB97M-V_kJ_per_mol": -70.6, "centre": "Si2", "centre's_charge": 0.63, "centre's_neighbours": [{"atoms": "Si2–Ge5", "group": "GeH₄, which leaves", "length_ang": 4.523, "bond_order": 0, "charge": 0.4}, {"atoms": "Si2–Ge1", "group": "GeH₃", "length_ang": 2.396, "bond_order": 0.96, "charge": 0.23}, {"atoms": "Si2–Ge3", "group": "GeH₃", "length_ang": 2.398, "bond_order": 0.96, "charge": 0.21}, {"atoms": "Si2–Ge4", "group": "GeH₃", "length_ang": 2.395, "bond_order": 0.97, "charge": 0.22}, {"atoms": "Si2–F6", "group": "F", "length_ang": 1.666, "bond_order": 0.57, "charge": -0.56, "hydrogen_bonds_accepted": 1}], "imaginary_modes_counted_as_real_per_cm": ["35i", "33i"]}], "barrier": {"at_25_C_kJ_per_mol": {"ωB97M-V": 143.3, "PBE0-D3(BJ)": 155.1, "r²SCAN-D4": 150.8, "LC-ωPBE-D3(BJ)": 163.5, "ωB97M-V in C-PCM": 176.4}, "range_over_the_methods_kJ_per_mol": 33.1, "that_range_as_percent_of_ωB97M-V's_barrier": 23, "by_ωB97M-V_it_runs": "from the separate reactants to saddle 1", "its_parts_by_ωB97M-V_kJ_per_mol": {"energy_in_a_vacuum": 183.1, "the_continuum": -100.4, "zero_point_energy": 7.0, "thermal_enthalpy": 1.2, "minus_T_times_entropy": 52.5}, "the_same_rise_by_the_structures'_B3LYP-D4_kJ_per_mol": 163.5}, "rates": [{"celsius": 25, "barrier_by_ωB97M-V_kJ_per_mol": 143.3, "log10_of_the_rate_per_second_with_1_mol_per_L_of_etchant_with_its_parts_together": {"ωB97M-V": -12.3, "PBE0-D3(BJ)": -14.4, "r²SCAN-D4": -13.6, "LC-ωPBE-D3(BJ)": -15.9, "ωB97M-V in C-PCM": -18.1}}, {"celsius": 80, "barrier_by_ωB97M-V_kJ_per_mol": 152.9, "log10_of_the_rate_per_second_with_1_mol_per_L_of_etchant_with_its_parts_together": {"ωB97M-V": -9.7, "PBE0-D3(BJ)": -11.5, "r²SCAN-D4": -10.9, "LC-ωPBE-D3(BJ)": -12.7, "ωB97M-V in C-PCM": -14.6}}], "net_reaction": {"about": "That bond's reaction with the neutral reagent, between separate molecules in the continuum with no explicit water, each at 1 mol/L but for water, which is pure. Against eight measured equilibria, ωB97M-V's net reactions are 28 kJ/mol (109%) too favourable for the four in which HF replaces a borate's OH, and 6 (47%) off on average for the rest. Against the NBS tables (Wagman et al., J. Phys. Chem. Ref. Data 11, Suppl. 2, 1982), ωB97M-V in SMD hydrates a lone HF 14 kJ/mol (43%) too weakly, and a water 4 kJ/mol (16%) too strongly, which by itself makes the side with HF too high.", "smiles": "F + [GeH3][Si]([GeH3])([GeH3])[GeH3] >> F[Si]([GeH3])([GeH3])[GeH3] + [GeH4]", "free_energy_at_25_C_kJ_per_mol": {"ωB97M-V": -72.3, "PBE0-D3(BJ)": -52.2, "r²SCAN-D4": -69.0, "LC-ωPBE-D3(BJ)": -60.0, "CCSD(T)": -64.9, "ωB97M-V in C-PCM": -71.3}, "energy_without_thermal_terms_by_ωB97M-V_kJ_per_mol": -59.8}, "other_saddles_or_held_points": {"about": "These are the structures' own B3LYP-D4 energies, with no thermal terms, above the reactants' complex. None is on the paths above.", "list": [{"between": ["the products' complex", "an intermediate with the bond broken and a new group on the centre"], "is_a_saddle": true, "energy_kJ_per_mol": 121.2, "changing_bonds_ang": ["Ge–H 2.02", "O–H 1.18", "O–H 1.24", "O–H 1.11"]}, {"between": ["the products' complex", "an adduct"], "is_a_saddle": true, "energy_kJ_per_mol": 121.8, "changing_bonds_ang": ["Si–Ge 3.16"]}, {"between": ["an intermediate with the bond broken and a new group on the centre", "an adduct"], "is_a_saddle": true, "energy_kJ_per_mol": 126.0, "changing_bonds_ang": ["Si–Ge 3.57"]}, {"between": ["the reactants' complex", "an intermediate with the bond broken and a new group on the centre"], "is_a_saddle": false, "energy_kJ_per_mol": 147.2, "changing_bonds_ang": ["Si–Ge 4.71"]}]}, "starts_in_the_search": 7328, "series": ["Si–GeH₃, with H or GeH₃ on the centre, in which what changes is the number of GeH₃ groups on the centre", "Si–GeH₃, with OH or GeH₃ on the centre, in which what changes is the number of GeH₃ groups on the centre", "Si–GeH₃, with F or GeH₃ on the centre, in which what changes is the number of GeH₃ groups on the centre", "Si–GeH₃, with GeH₃ or OSiH₃ on the centre, in which what changes is the number of OSiH₃ groups on the centre", "Si(GeH₃)₃–GeH₃ with each etchant"], "structures_ang": {"the separate cluster": ["Ge 1.841 -1.456 0.457", "Si -0.002 -0.003 0.002", "Ge -2.052 -1.191 0.312", "Ge 0.139 0.776 -2.253", "Ge 0.071 1.870 1.486", "H 1.792 -1.970 1.913", "H 1.818 -2.680 -0.484", "H 3.182 -0.719 0.255", "H -2.167 -1.719 1.758", "H -2.137 -2.396 -0.649", "H -3.263 -0.273 0.038", "H 0.094 -0.407 -3.244", "H -1.035 1.722 -2.582", "H 1.457 1.546 -2.484", "H 1.375 2.672 1.290", "H -1.120 2.818 1.228", "H 0.008 1.409 2.958"], "the reactants' complex": ["Ge -0.088 -0.913 2.741", "Si -0.907 -1.656 0.616", "Ge -2.701 -3.194 0.984", "Ge 0.849 -2.752 -0.593", "Ge -1.746 0.180 -0.675", "F 1.198 2.818 -2.929", "O 2.077 0.511 -2.224", "O 0.540 2.460 1.105", "O -0.123 3.730 -1.183", "O 2.401 0.740 0.176", "H 1.418 -0.581 2.684", "H -0.839 0.356 3.200", "H -0.289 -2.005 3.815", "H -3.260 -3.715 -0.358", "H -3.858 -2.518 1.752", "H -2.222 -4.407 1.810", "H 0.781 -2.389 -2.094", "H 0.754 -4.287 -0.467", "H 2.233 -2.315 -0.065", "H -2.244 1.318 0.241", "H -2.934 -0.287 -1.544", "H -0.670 0.752 -1.614", "H 2.329 -0.116 0.631", "H 2.207 0.589 -1.107", "H 0.594 3.222 -2.145", "H 1.387 -0.155 -2.402", "H -0.237 2.035 1.508", "H 0.898 3.042 1.795", "H -1.061 3.539 -1.348", "H 0.097 3.277 -0.324", "H 1.696 1.326 0.564", "H 1.722 1.395 -2.548"], "saddle 1": ["Ge -1.635 1.126 0.885", "Si 0.397 1.324 -0.376", "Ge 1.626 3.311 0.202", "Ge 1.816 -0.511 -0.979", "Ge 1.669 0.536 2.714", "F -0.215 1.774 -1.899", "O -1.636 -2.489 0.021", "O 0.126 -2.097 1.904", "O -1.231 -2.076 -2.532", "O -2.030 0.176 -3.172", "H -1.668 2.243 1.949", "H -1.853 -0.216 1.596", "H -2.825 1.360 -0.080", "H 1.384 3.755 1.655", "H 3.142 3.129 -0.015", "H 1.139 4.442 -0.734", "H 3.230 -0.312 -0.401", "H 1.295 -1.892 -0.555", "H 1.929 -0.511 -2.525", "H 2.979 1.300 2.280", "H 2.325 -0.358 3.852", "H 1.048 1.650 3.648", "H -2.912 0.346 -2.801", "H 0.869 -2.704 1.721", "H -1.909 -3.419 0.111", "H -2.422 -1.968 0.266", "H -0.540 -2.187 1.136", "H 0.539 -1.125 1.954", "H -0.279 -2.138 -2.734", "H -1.347 -2.220 -1.535", "H -1.438 0.842 -2.762", "H -1.576 -1.090 -2.795"], "the products' complex": ["Ge 3.640 -0.616 -1.635", "Si 1.630 -0.694 -0.332", "Ge 1.672 0.916 1.445", "Ge 1.158 -2.908 0.451", "Ge -2.254 -1.888 -2.319", "F 0.397 -0.246 -1.358", "O -1.305 3.194 2.724", "O -2.005 -0.655 1.462", "O -2.277 1.809 0.774", "O -0.939 2.213 -1.375", "H 3.555 -1.593 -2.824", "H 4.828 -1.020 -0.741", "H 3.882 0.808 -2.175", "H 3.025 0.805 2.176", "H 1.528 2.342 0.875", "H 0.543 0.675 2.465", "H 2.381 -3.388 1.260", "H 0.932 -3.870 -0.730", "H -0.080 -2.931 1.367", "H -2.603 -0.397 -2.191", "H -1.803 -2.431 -0.950", "H -3.499 -2.669 -2.779", "H -1.120 -2.080 -3.339", "H -0.358 2.998 2.820", "H -1.731 1.989 -0.078", "H -1.350 4.154 2.580", "H -1.943 -1.254 0.699", "H -1.162 -0.771 1.933", "H -2.157 0.823 1.027", "H -1.886 2.374 1.529", "H -0.420 1.396 -1.507", "H -0.278 2.914 -1.252"]}, "run_times": ["search by a learned potential (OrbMol-v2) plus a model of solvation (32 atoms): 756 s on 32 vCPUs (AMD EPYC).", "convergence of saddles, with the descents to their ends, by B3LYP-D4 in C-PCM water, in PySCF, 6 runs (32 atoms): 1,871 to 16,747 s each on 16 vCPUs (AMD EPYC, Intel Xeon).", "relaxation of the lowest candidates by B3LYP-D4 in C-PCM water, in PySCF, 3 runs (32 atoms): 855 to 1,472 s each on 16 vCPUs (AMD EPYC).", "vibrations by B3LYP-D4 in C-PCM water, in PySCF, 3 runs (32 atoms): 1,087 to 1,911 s each on 32 vCPUs (AMD EPYC, Intel Xeon).", "def2-TZVPD single points in PySCF, in four functionals in SMD water, and in ωB97M-V also in C-PCM and a vacuum, 4 runs (32 atoms): 1,117 to 1,254 s each on 8 vCPUs (Intel Xeon).", "search by a learned potential (OrbMol-v2) plus a model of solvation, 3 runs (14 to 17 atoms): 27 to 392 s each on 16 vCPUs (AMD EPYC).", "relaxation of the lowest candidates by B3LYP-D4 in C-PCM water, in PySCF, 2 runs (14 to 17 atoms): 53 to 55 s each on 8 vCPUs (AMD EPYC, Intel Xeon).", "vibrations by B3LYP-D4 in C-PCM water, in PySCF, 2 runs (14 to 17 atoms): 183 to 313 s each on 16 vCPUs (AMD EPYC, Intel Xeon).", "relaxation of the lowest candidates by B3LYP-D4 in C-PCM water, in PySCF, 3 runs (2 to 15 atoms): 12 to 165 s each on 4 vCPUs (AMD EPYC, Intel Xeon).", "vibrations by B3LYP-D4 in C-PCM water, in PySCF, 3 runs (2 to 15 atoms): 7 to 311 s each on 4 vCPUs (AMD EPYC).", "search by a learned potential (OrbMol-v2) plus a model of solvation, 2 runs (2 to 5 atoms): 11 to 15 s each on 4 vCPUs (AMD EPYC).", "def2-TZVPD single points in PySCF, in four functionals in SMD water, and in ωB97M-V also in C-PCM and a vacuum, 5 runs (2 to 17 atoms): 11 to 274 s each on 4 vCPUs (AMD EPYC)."]}